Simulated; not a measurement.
{"formula": "NpRh3", "space_group": "Pm-3m", "property": "plasma frequency and Fermi velocity", "method": {"name": "r²SCAN", "program": "The DFT code and BoltzTraP2 26.3.1", "known_error": "In our tests on 28 metals, its plasma frequencies missed the measured ones by 13% in the median and were mostly too high, most of all in the magnets Fe and FeSn, at 1.7 and 2.6 times the measured."}, "notes": ["BoltzTraP2 interpolated the bands from 2496 irreducible k-points. The sums over the Fermi surface are at 300 K, without spin–orbit coupling, averaged over magnetic domains. The plasma frequency is Drude's, unscreened. All electrons are taken to have one mean free path λ, which isn't calculated. Correlations that make electrons heavier are left out.", "In reality an actinide's 5f bands are much changed by spin–orbit coupling and by correlation, which are left out, so these figures are only a rough guide wherever those bands reach the Fermi level.", "These are the figures of the magnetic order that is given, and can change much with that order.", "The remaining notes are on the crystal's structure and ground state.", "A partly filled 5f shell has several states in r²SCAN, and a calculation can end in one that is up to 0.1 eV per atom above the lowest, with another gap and another ranking of the magnetic orders. In our tests, r²SCAN's volumes for metals with moments on uranium, plutonium or americium ran from 6% too small to 15% too large.", "The ground state's moments on neptunium are the spins alone, without the orbital moments that spin–orbit coupling brings. The real moments on neptunium, and their order, may be quite different, and in many such metals they vanish.", "DFT can miss strong correlation in the 5f bands of neptunium, so the real states at the Fermi level may be quite different.", "r²SCAN can give a metal moments that are too large, or that the real one lacks, and can choose the wrong order."], "caution": "The crystal's structure or ground state is in some doubt; see the notes after the results.", "values": {"plasma_frequency_eV": 4.91, "resistivity_times_mean_free_path_1e-16_ohm_m2": 8.19}, "structure": {"cell": {"a": 4.02}, "sites": [["Np", "1a", 0, 0, 0], ["Rh", "3c", 0, 0.5, 0.5]], "relaxed_in": "r²SCAN", "starting_structure": "a measured one from the Crystallography Open Database"}, "ground_state": {"method": "r²SCAN", "program": "dft", "energy_above_hull_meV_per_atom": 0, "magnetic_order": "antiferromagnetic"}, "notes_on_the_results": {"notes": ["On their own k-mesh, these sums have 1.08 states per eV and atom at the Fermi level.", "The remaining notes are on the crystal's structure and ground state.", "In its magnetic order, a distortion strains the crystal by up to 0.3%, which is averaged out in the structure that is given."]}, "run_times": {"this_property": ["r²SCAN single point with band energies, 14 runs (8 atoms, 648 k-points, spin-polarised): from 39 s (bands at 69 k-points) to 71 s (bands at 499 k-points) on 16 vCPUs (AMD EPYC), summing to 13 min.", "BoltzTraP2, band interpolation and Boltzmann transport, 5 runs (8 atoms, 16 bands): from 8 s (69 irreducible k-points) to 64 s (2,496 irreducible k-points) on 4 vCPUs (AMD EPYC), summing to 1.8 min.", "Together these used 3.7 vCPU-hours."]}}